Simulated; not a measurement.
{"material": "amorphous SiO₂/largely crystalline HfO₂ with an oxide layer of 50% Mg and 50% W", "family": "dipole layers between amorphous silica and largely crystalline hafnia", "design": {"dopant": "Mg", "codopant": "W", "share": 50}, "added_cations_1e14_per_cm2": {"Mg": 3.63, "W": 3.63}, "method": "Learned potentials made this structure. NEP89 quenched the two films, and PET-MAD relaxed them, and then, with every mass set to 25 u, melted the middle of the stack at 5000 K, held it at 3200 K for 4.5 ps, cooled it to 1400 K in 9 ps and then to 100 K, and relaxed it. r²SCAN at 500 eV (PAW, Γ point, dipole correction) then relaxed it for up to 12 steps, towards 0.12 eV/Å. Atoms tagged 0 stayed where the potentials put them, and those tagged 2 moved as one body. The undoped stacks' and crystalline oxides' values were calculated beforehand in the DFT code, with the same PAW files. A threshold shift is the vacuum step of a blank, which is the same stack with a layer of HfO₂, less this stack's.", "check_against_measurements": "This method missed its check: for six elements, differences between mean shifts were 0.32 V off, where 0.25 was allowed and predicting no change gives 0.44. That supports a large change's direction, and not its size. The other quantities are unchecked. No measured shift was compared for W.", "limits": "There is no silicon channel, gate metal or fixed charge, and the layer was put at the interface by hand. The potentials have no explicit long-range electrostatics. PET-MAD's energies favour large dipoles more than r²SCAN's do, so it probably exaggerates differences between layers. The slab's free faces can set its gap. The melt's height is fixed by an assumed volume for each oxide, which the added thickness mostly repeats.", "note": "This is one small glass. Its step scatters from glass to glass by 0.6 to 1.2 V, depending on the layer, so only the mean of many is a prediction. A state's shares are as the DFT code divides it among the atoms, and another division would give other shares.", "zero_of_the_shifts": "The blank only adds HfO₂ to HfO₂, which should shift nothing, yet its vacuum step lies 0.26 ± 0.05 V from that of the stack with no layer, for an unknown cause. So the zero of these shifts is unsure by about that much, and those from the blank were mostly more negative than the measured ones. This layer's mean shift is negative from the blank and positive from the stack with no layer, so the calculation doesn't show which way it moves a threshold.", "threshold_shift_of_all_cells_V": {"mean": -0.218, "standard_error": 0.084, "cells": 128, "mean_from_the_stack_with_no_layer": 0.047}, "r2SCAN": {"vacuum_step_hafnia_less_silica_eV": -2.669, "slab_gap_eV": 2.822, "highest_filled_state_shares": {"Si": 0.04, "O": 0.95, "Hf": 0.0, "W": 0.0, "Mg": 0.01}, "lowest_empty_state_shares": {"Si": 0.01, "O": 0.37, "Hf": 0.08, "W": 0.53, "Mg": 0.01}, "threshold_shift_V": 1.251, "largest_force_left_eV_per_angstrom": 0.082, "dopants": {"Mg": {"effective_coordination_number": 4.18, "oxygen_bond_angstrom": 2.007, "share_of_its_oxygens_on_Si": 0.47, "share_of_its_oxygens_on_Hf": 0.37}, "W": {"effective_coordination_number": 4.28, "oxygen_bond_angstrom": 1.815, "share_of_its_oxygens_on_Si": 0.22, "share_of_its_oxygens_on_Hf": 0.5}}, "Si_O_Si_bridges": 42, "oxygens_on_one_Si": 14, "O_O_bonds": 0}, "structure_from_the_learned_potentials": {"cell_angstrom": [10.5, 10.5, 29.0], "elements": "Si O O Si Si Si Si O O Si Si O Si O O O O O O Si O O Si O O O O Si O Si O Si O O O O O O Si O O O Si O Si O Si Si O Si O Si Si O O Si O O O O O O O Si O Si O O O O O O O O O Hf Hf Hf O O O Hf O Hf O Hf O Hf Hf Hf O O O Hf O O Hf Hf O O Hf Hf O O O Hf O O Hf O O Hf O O O O O Hf Hf O O Hf O O Hf O O Hf Hf O O O O O O O O O O O Hf O O O W O O Mg O O O Mg Mg O O O Mg O O O W O O W W O O O", "tags": "000110000011010101110110011001011111011101001111100011011110010010101010121212222212222122112112112121211122111211212122112212222111211211211122111111111111111111111111", "positions_angstrom": [[0.76, 0.581, 5.717], [4.452, 4.374, 7.883], [8.65, 3.185, 6.606], [4.905, 4.503, 11.733], [9.776, 5.13, 10.234], [4.683, 7.5, 6.416], [5.706, 1.906, 5.809], [0.191, 9.733, 6.423], [2.17, 0.05, 5.064], [8.631, 1.666, 6.017], [7.054, 6.465, 10.513], [4.571, 7.796, 10.132], [9.533, 9.768, 7.566], [1.661, 8.577, 17.055], [4.379, 6.017, 5.803], [0.09, 4.056, 11.128], [1.183, 1.844, 6.642], [0.135, 1.296, 11.086], [5.405, 1.874, 15.336], [10.208, 2.655, 11.861], [5.341, 3.475, 5.544], [5.731, 9.894, 8.874], [7.042, 2.356, 12.123], [3.704, 10.429, 7.319], [3.813, 7.754, 7.772], [5.355, 9.965, 11.429], [0.088, 6.531, 10.168], [9.352, 4.511, 7.21], [2.787, 3.875, 5.906], [1.402, 3.443, 14.45], [4.206, 8.718, 5.426], [0.842, 8.326, 18.78], [10.16, 10.039, 9.034], [8.591, 2.751, 11.987], [7.372, 1.877, 17.048], [6.99, 1.151, 13.276], [7.197, 1.58, 5.266], [5.794, 5.675, 11.037], [3.332, 4.259, 9.067], [6.25, 1.764, 10.835], [8.646, 0.603, 7.259], [4.061, 3.804, 10.451], [1.56, 3.396, 6.853], [2.054, 3.38, 8.399], [3.286, 7.337, 9.285], [2.912, 2.856, 14.698], [0.793, 7.66, 11.111], [4.802, 1.046, 11.144], [2.109, 8.026, 10.198], [7.62, 7.162, 7.565], [9.89, 1.242, 5.024], [4.726, 0.668, 8.349], [5.671, 8.944, 10.192], [3.966, 1.449, 12.389], [8.622, 8.436, 7.562], [9.901, 10.374, 10.625], [7.015, 6.586, 8.914], [4.016, 1.14, 9.701], [2.385, 10.259, 14.818], [9.582, 4.357, 8.806], [0.354, 4.46, 6.574], [0.098, 9.084, 11.373], [4.675, 0.869, 5.089], [4.265, 4.461, 6.258], [8.401, 10.458, 11.073], [3.661, 10.243, 5.694], [2.837, 5.789, 9.293], [8.454, 5.859, 6.981], [0.506, 2.764, 13.298], [5.608, 1.663, 7.426], [6.084, 3.608, 12.496], [6.298, 7.531, 6.678], [2.316, 8.92, 19.507], [6.552, 1.572, 23.974], [7.912, 9.925, 18.131], [5.114, 1.571, 22.448], [6.196, 1.641, 18.668], [10.369, 5.066, 22.444], [6.226, 10.32, 22.162], [8.996, 5.065, 23.912], [3.7, 6.826, 21.969], [10.364, 1.57, 22.445], [4.14, 4.731, 16.505], [5.111, 8.572, 22.454], [3.698, 10.324, 21.966], [7.699, 10.319, 23.546], [8.958, 3.311, 21.961], [3.49, 6.962, 19.743], [7.702, 6.819, 23.547], [7.702, 3.316, 23.544], [7.755, 10.258, 15.422], [9.902, 7.928, 15.07], [3.74, 8.576, 23.926], [2.942, 3.148, 16.806], [4.361, 5.096, 20.073], [8.952, 6.821, 21.962], [3.607, 10.413, 19.876], [9.082, 10.326, 19.815], [1.3, 8.571, 23.973], [6.881, 3.67, 19.136], [2.449, 6.821, 23.551], [8.81, 3.196, 19.81], [6.235, 3.319, 22.153], [2.528, 1.04, 17.193], [0.049, 9.859, 18.308], [3.4, 3.132, 19.899], [0.985, 3.318, 22.153], [6.557, 5.067, 23.974], [9.098, 9.129, 16.703], [7.698, 8.643, 20.195], [4.766, 7.004, 18.211], [2.451, 3.319, 23.548], [5.173, 10.311, 18.477], [9.799, 5.098, 20.225], [0.978, 6.821, 22.16], [4.828, 8.518, 20.319], [0.976, 10.322, 22.16], [8.954, 4.223, 16.179], [2.447, 10.322, 23.55], [8.992, 8.571, 23.917], [4.862, 7.033, 14.951], [6.301, 8.483, 18.715], [3.742, 1.571, 23.923], [3.707, 3.317, 21.965], [5.765, 5.055, 17.974], [6.227, 6.822, 22.163], [1.305, 5.068, 23.974], [10.363, 8.572, 22.446], [5.118, 5.068, 22.45], [6.975, 8.116, 16.651], [7.684, 1.369, 19.926], [1.567, 6.738, 18.985], [8.948, 10.322, 21.96], [2.113, 3.899, 18.501], [4.924, 1.632, 20.373], [6.552, 8.57, 23.977], [2.407, 1.439, 19.939], [0.714, 7.025, 12.691], [1.299, 1.574, 23.975], [7.117, 6.468, 18.952], [8.824, 6.925, 19.854], [10.336, 8.478, 20.308], [3.746, 5.07, 23.919], [8.992, 1.566, 23.919], [1.566, 10.252, 16.353], [3.919, 5.062, 12.805], [9.805, 7.54, 18.106], [3.829, 5.364, 14.63], [9.168, 5.396, 14.0], [8.375, 5.631, 10.923], [10.358, 0.064, 15.865], [7.239, 9.756, 12.342], [3.899, 1.05, 14.217], [1.582, 5.116, 14.32], [9.535, 3.75, 18.015], [10.406, 5.675, 16.216], [0.577, 5.144, 18.224], [7.053, 8.276, 13.642], [8.342, 2.782, 14.866], [5.029, 9.803, 14.898], [0.04, 6.374, 14.377], [7.18, 4.935, 16.607], [4.557, 2.898, 18.185], [7.138, 1.471, 15.254], [6.005, 8.356, 15.054], [10.082, 1.608, 20.299], [0.858, 3.243, 15.975], [6.961, 8.104, 10.847]]}, "structure_after_r2SCAN": {"cell_angstrom": [10.5, 10.5, 29.0], "elements": "Si O O Si Si Si Si O O Si Si O Si O O O O O O Si O O Si O O O O Si O Si O Si O O O O O O Si O O O Si O Si O Si Si O Si O Si Si O O Si O O O O O O O Si O Si O O O O O O O O O Hf Hf Hf O O O Hf O Hf O Hf O Hf Hf Hf O O O Hf O O Hf Hf O O Hf Hf O O O Hf O O Hf O O Hf O O O O O Hf Hf O O Hf O O Hf O O Hf Hf O O O O O O O O O O O Hf O O O W O O Mg O O O Mg Mg O O O Mg O O O W O O W W O O O", "tags": "000110000011010101110110011001011111011101001111100011011110010010101010121212222212222122112112112121211122111211212122112212222111211211211122111111111111111111111111", "positions_angstrom": [[0.76, 0.581, 5.717], [4.452, 4.374, 7.883], [8.65, 3.185, 6.606], [4.868, 4.538, 11.682], [9.739, 5.203, 10.194], [4.683, 7.5, 6.416], [5.706, 1.906, 5.809], [0.191, 9.733, 6.423], [2.17, 0.05, 5.064], [8.631, 1.666, 6.017], [7.021, 6.505, 10.505], [4.51, 7.849, 10.157], [9.533, 9.768, 7.566], [1.392, 8.763, 16.892], [4.379, 6.017, 5.803], [0.096, 4.173, 11.1], [1.183, 1.844, 6.642], [0.13, 1.39, 10.962], [5.28, 2.037, 15.143], [10.168, 2.737, 11.726], [5.341, 3.475, 5.544], [5.722, 9.906, 8.875], [7.015, 2.43, 11.98], [3.704, 10.429, 7.319], [3.813, 7.754, 7.772], [5.327, 10.03, 11.416], [-0.005, 6.638, 10.097], [9.352, 4.511, 7.21], [2.787, 3.875, 5.906], [1.217, 3.55, 14.338], [4.206, 8.718, 5.426], [0.607, 8.534, 18.613], [10.196, 10.042, 9.008], [8.551, 2.832, 11.791], [7.236, 2.035, 16.894], [6.982, 1.236, 13.148], [7.197, 1.58, 5.266], [5.744, 5.74, 11.02], [3.319, 4.272, 9.047], [6.199, 1.814, 10.73], [8.646, 0.603, 7.259], [4.061, 3.81, 10.417], [1.56, 3.396, 6.853], [2.054, 3.38, 8.399], [3.26, 7.355, 9.27], [2.708, 2.939, 14.64], [0.733, 7.746, 11.04], [4.76, 1.1, 11.094], [2.06, 8.059, 10.142], [7.62, 7.162, 7.565], [9.89, 1.242, 5.024], [4.726, 0.668, 8.349], [5.625, 8.977, 10.197], [3.934, 1.548, 12.326], [8.622, 8.436, 7.562], [9.908, 10.448, 10.563], [7.0, 6.601, 8.91], [3.96, 1.139, 9.668], [2.137, 10.44, 14.681], [9.582, 4.357, 8.806], [0.354, 4.46, 6.574], [0.107, 9.19, 11.359], [4.675, 0.869, 5.089], [4.265, 4.461, 6.258], [8.403, 10.525, 10.994], [3.661, 10.243, 5.694], [2.828, 5.803, 9.296], [8.454, 5.859, 6.981], [0.383, 2.803, 13.199], [5.608, 1.663, 7.426], [6.069, 3.661, 12.418], [6.298, 7.531, 6.678], [2.078, 9.141, 19.332], [6.29, 1.785, 23.81], [7.674, 10.108, 17.977], [4.852, 1.784, 22.284], [5.981, 1.808, 18.461], [10.108, 5.28, 22.28], [5.964, 10.533, 21.997], [8.735, 5.278, 23.748], [3.439, 7.04, 21.804], [10.102, 1.784, 22.281], [3.959, 4.888, 16.386], [4.85, 8.785, 22.289], [3.437, 10.537, 21.801], [7.438, 10.532, 23.382], [8.697, 3.524, 21.796], [3.269, 7.17, 19.568], [7.44, 7.032, 23.382], [7.441, 3.529, 23.38], [7.505, 10.372, 15.304], [9.692, 8.067, 14.941], [3.479, 8.789, 23.762], [2.723, 3.326, 16.69], [4.144, 5.308, 19.946], [8.69, 7.034, 21.797], [3.361, 10.635, 19.702], [8.837, 10.528, 19.641], [1.038, 8.784, 23.809], [6.635, 3.844, 18.94], [2.188, 7.034, 23.386], [8.566, 3.384, 19.648], [5.973, 3.532, 21.988], [2.249, 1.215, 17.09], [-0.195, 10.057, 18.155], [3.198, 3.341, 19.737], [0.724, 3.532, 21.989], [6.296, 5.28, 23.809], [8.862, 9.29, 16.537], [7.461, 8.838, 20.044], [4.538, 7.211, 18.048], [2.189, 3.532, 23.383], [4.938, 10.499, 18.307], [9.562, 5.305, 20.079], [0.717, 7.034, 21.996], [4.578, 8.73, 20.159], [0.715, 10.535, 21.995], [8.835, 4.358, 16.017], [2.185, 10.535, 23.386], [8.731, 8.784, 23.752], [4.661, 7.166, 14.823], [6.067, 8.689, 18.564], [3.48, 1.784, 23.758], [3.446, 3.53, 21.8], [5.616, 5.269, 17.777], [5.965, 7.035, 21.998], [1.044, 5.281, 23.809], [10.102, 8.785, 22.282], [4.857, 5.281, 22.285], [6.737, 8.26, 16.539], [7.442, 1.565, 19.753], [1.334, 6.953, 18.841], [8.687, 10.535, 21.795], [1.908, 4.126, 18.363], [4.708, 1.828, 20.208], [6.291, 8.783, 23.812], [2.181, 1.669, 19.836], [0.61, 7.114, 12.629], [1.038, 1.787, 23.81], [6.885, 6.658, 18.812], [8.591, 7.127, 19.694], [10.1, 8.683, 20.151], [3.484, 5.283, 23.754], [8.731, 1.779, 23.754], [1.301, 10.449, 16.201], [3.853, 5.07, 12.738], [9.563, 7.73, 17.959], [3.649, 5.506, 14.508], [9.054, 5.503, 13.897], [8.342, 5.67, 10.916], [10.09, 0.265, 15.728], [7.236, 9.834, 12.258], [3.727, 1.158, 14.127], [1.443, 5.213, 14.226], [9.336, 3.942, 17.89], [10.288, 5.844, 16.124], [0.358, 5.344, 18.112], [6.88, 8.393, 13.561], [8.204, 2.945, 14.709], [4.786, 9.94, 14.794], [-0.099, 6.51, 14.296], [7.054, 5.105, 16.458], [4.299, 2.992, 18.009], [7.0, 1.628, 15.09], [5.784, 8.505, 14.93], [9.832, 1.813, 20.135], [0.576, 3.368, 15.826], [6.927, 8.147, 10.831]]}, "run_times": ["melt and quench of 2 cells with the learned potential PET-MAD, 64 runs (168 atoms): 2,163 to 6,279 s each on 4 vCPUs (AMD EPYC, Intel Xeon).", "r²SCAN relaxation, 128 runs (168 atoms): 108 to 1,215 s each on 16 vCPUs (AMD EPYC, Intel Xeon).", "HSE06 single point, 4 runs (168 atoms): 489 to 774 s each on 16 vCPUs (AMD EPYC)."]}